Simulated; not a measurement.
{"formula": "C14H12O4S", "space_group": "Cc", "property": "effective masses", "method": {"name": "r²SCAN+rVV10 without spin–orbit coupling or phonons, as the bare bands' conductivity masses, averaged over each edge's carriers at 300 K", "program": "The DFT code and BoltzTraP2 26.3.1"}, "notes": ["A carrier's mass is the harmonic mean over directions.", "The distance to the next band is the least at one k-point, among the states within 0.1 eV of the edge.", "Values are capped at 50 mₑ. A heavier mass is only rough, and the interpolation's noise can make it far too light.", "Coordinates of k are in the reciprocal axes of the conventional cell.", "The remaining notes are on the crystal's structure and ground state.", "In a crystal of molecules, the gap in r²SCAN+rVV10 was typically 35 to 45% narrower than by G₀W₀ in our tests."], "structure": {"cell": {"a": 7.732, "b": 14.651, "c": 10.453, "beta": 95.21}, "sites": [["C", "4a", 0, 0.0067, 0], ["C", "4a", -0.0049, 0.1752, 0.7235], ["C", "4a", 0.0197, 0.4433, 0.0241], ["C", "4a", 0.0475, 0.0835, 0.9158], ["C", "4a", 0.1398, 0.2279, 0.7635], ["C", "4a", 0.1917, 0.1381, 0.9537], ["C", "4a", 0.2393, 0.2099, 0.8788], ["C", "4a", 0.2503, 0.1433, 0.3179], ["C", "4a", 0.2685, 0.2105, 0.4156], ["C", "4a", 0.336, 0.0621, 0.3126], ["C", "4a", 0.3667, 0.2092, 0.5306], ["C", "4a", 0.4599, 0.0242, 0.406], ["C", "4a", 0.45, 0.3969, 0.3002], ["C", "4a", 0.4827, 0.1395, 0.5919], ["H", "4a", 0.0125, 0.4588, 0.3797], ["H", "4a", -0.1005, 0.0366, 0.4518], ["H", "4a", 0.1136, -0.0357, 0.0283], ["H", "4a", 0.1118, 0.4862, 0.0811], ["H", "4a", 0.1584, 0.1614, 0.2372], ["H", "4a", 0.194, 0.2722, 0.3944], ["H", "4a", 0.2702, 0.1233, 0.0423], ["H", "4a", 0.3063, 0.0206, 0.2272], ["H", "4a", 0.3529, 0.2507, 0.9078], ["H", "4a", 0.3358, 0.4371, 0.2705], ["H", "4a", 0.4536, 0.4671, 0.5887], ["H", "4a", 0.4168, 0.3086, 0.1352], ["O", "4a", 0.0515, 0.3472, 0.2023], ["O", "4a", 0.0609, 0.3362, 0.5706], ["O", "4a", 0.2626, 0.3944, 0.7502], ["O", "4a", 0.3682, 0.2874, 0.6063], ["S", "4a", 0.1965, 0.3203, 0.671]], "relaxed_in": "r²SCAN+rVV10", "starting_structure": "a measured one from the Crystallography Open Database"}, "values": {"electron_mass_mₑ": 10, "electron_masses_by_direction_mₑ": {"along c": 3.7, "normal to the bc plane": "over 50", "along b": "over 50"}, "electron_density_of_states_mass_mₑ": 9.9, "effective_density_of_conduction_states_at_300_K_per_cm3": 7.8e+20, "conduction_bottom_at": "Γ", "distance_to_the_next_conduction_band_eV": 0.01, "hole_mass_mₑ": 11, "hole_masses_by_direction_mₑ": {"at 11° from [101]": 7.0, "at 22° from a": 8.7, "along b": 46}, "hole_density_of_states_mass_mₑ": 10, "effective_density_of_valence_states_at_300_K_per_cm3": 8e+20, "valence_top_at": "zone-boundary point k = (0.5, 0.5, 0)", "distance_to_the_next_valence_band_eV": 0.0}, "ground_state": {"method": "r²SCAN+rVV10", "program": "dft", "energy_above_hull_meV_per_atom": 261, "magnetic_order": "none"}, "notes_on_the_results": {"notes": ["Electrons, whose edge lies at Γ: 3.71 mₑ along c, 62 normal to the bc plane and 110 along b, with a harmonic mean of 10.2. Their density-of-states mass, with all bands and valleys, is 9.90 mₑ. At the edge's own wavevector, the next band lies 0.21 eV higher. Among the states within 0.1 eV of the edge, that vertical distance falls to about 0.01 eV.", "The remaining notes are on the crystal's structure and ground state.", "Its volume ends 7% smaller than in the measured structure from which it began. The calculation leaves out thermal and zero-point expansion."], "on_the_method": {"known_error": "We have no test on crystals of molecules or on bands as narrow as its electrons' and holes', whose masses depend strongly on the functional, and whose real carriers often hop as small polarons."}}, "run_times": {"this_property": ["r²SCAN+rVV10 single point with band energies, 5 runs (62 atoms, 18 k-points): from 24 s (bands at 33 k-points) to 2.2 min (bands at 320 k-points) on 16 vCPUs (AMD EPYC), summing to 5.8 min.", "BoltzTraP2, band interpolation and Boltzmann transport (62 atoms, 7 bands, 294 irreducible k-points): 3 s on 4 vCPUs (AMD EPYC).", "Together these used 92 vCPU-minutes."]}}